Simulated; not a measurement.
{"formula": "C14H9Cl3N2", "space_group": "P-1", "property": "refractive index and optical absorption", "method": {"name": "r²SCAN+rVV10 by independent particles, moved to HSE06's gap, without excitons, local fields, phonons or spin–orbit coupling", "program": "dft", "known_error": "In our tests on three crystals of molecules or rare-gas atoms the refractive index was 6 to 9% too high, partly because their relaxed cells are denser than the measured ones."}, "notes": ["Local fields, which are strong in a molecule or a molecular ion, would lower the index most along its bonds, and can halve the birefringence.", "The onsets rest on HSE06's gap, which is too narrow in such crystals, and leave out excitons, which lower a real edge and so take back much of that error, or reverse it. In our two tests, that gap lay 0.3 and 0.4 eV above the measured edge of absorption.", "Coordinates of k are in the reciprocal axes of the conventional cell.", "The remaining notes are on the crystal's structure and ground state.", "In a crystal of molecules, the gap in r²SCAN+rVV10 was typically 35 to 45% narrower than by G₀W₀ in our tests."], "values": {"refractive_index_at_long_wavelengths": 1.85, "electronic_permittivity": 3.41, "refractive_index_at_589_nm": 1.9, "refractive_index_at_589_nm_by_polarisation": {"at 18° from b": 1.73, "at 41° from a": 1.91, "at 25° from c": 2.04}, "birefringence_at_long_wavelengths": 0.269, "birefringence_at_589_nm": 0.307, "abbe_number": 21, "onset_of_direct_absorption_at_1_per_μm_eV": 4.49, "onset_above_band_gap_eV": 0.09, "onset_of_direct_absorption_at_10_per_μm_eV": 4.56, "direct_absorption_at_589_nm_per_μm": 0, "efficiency_of_an_ideal_solar_cell_0.5_μm_thick_by_direct_absorption_percent": 0.0}, "structure": {"cell": {"a": 6.38, "b": 7.896, "c": 13.692, "alpha": 105.86, "beta": 93.66, "gamma": 108.61}, "sites": [["C", "2i", 0.0472, 0.2083, 0.1061], ["C", "2i", 0.0551, 0.724, 0.0723], ["C", "2i", 0.168, 0.2996, 0.9628], ["C", "2i", 0.1701, 0.3727, 0.8253], ["C", "2i", 0.1751, 0.8163, 0.9287], ["C", "2i", 0.222, 0.2657, 0.0541], ["C", "2i", 0.2298, 0.7822, 0.0197], ["C", "2i", 0.2423, 0.6861, 0.2294], ["C", "2i", 0.2482, 0.9543, 0.3827], ["C", "2i", 0.3124, 0.8406, 0.6253], ["C", "2i", 0.3572, 0.8788, 0.3063], ["C", "2i", 0.3557, 0.1298, 0.4547], ["C", "2i", 0.424, 0.7702, 0.5497], ["C", "2i", 0.4235, 0.0163, 0.6973], ["H", "2i", 0.0776, 0.8744, 0.387], ["H", "2i", 0.1414, 0.7599, 0.6278], ["H", "2i", 0.1832, 0.5809, 0.2685], ["H", "2i", 0.3035, 0.8608, 0.8837], ["H", "2i", 0.2725, 0.1874, 0.5148], ["H", "2i", 0.3583, 0.6463, 0.1805], ["H", "2i", 0.3369, 0.0726, 0.7565], ["H", "2i", 0.3925, 0.287, 0.084], ["H", "2i", 0.3999, 0.7972, 0.047], ["N", "2i", 0.0491, 0.6749, 0.1617], ["N", "2i", 0.3061, 0.3597, 0.8961], ["Cl", "2i", 0.1104, 0.1659, 0.221], ["Cl", "2i", 0.2581, 0.4525, 0.7257], ["Cl", "2i", 0.2834, 0.5546, 0.4568]], "relaxed_in": "r²SCAN+rVV10", "starting_structure": "a measured one from the Crystallography Open Database"}, "ground_state": {"method": "r²SCAN+rVV10", "program": "dft", "energy_above_hull_meV_per_atom": 308, "magnetic_order": "none"}, "notes_on_the_results": {"notes": ["Every transition is moved up by 0.74 eV, which makes the least direct gap 4.42 eV, as in HSE06. The band gap in HSE06 is 4.40 eV, and without phonons nothing is absorbed between the two.", "The transition across r²SCAN+rVV10's least direct gap, at the zone-boundary point k = (0, 0, 0.5), is forbidden or nearly so: its Kane energy 2|p|²/m is under 0.01 eV. The first transition at that point whose mean Kane energy is 1 eV or more lies 0.33 eV higher.", "Some polarisation reaches 1 per μm at 4.44 eV, and at 4.71 eV all of them do, a spread of 0.28 eV. The first polarisation lies at 4° from a and the last at 34° from b, 79° apart.", "Up to 11 eV, the mean ε₂, smoothed by 0.1 eV, has peaks of 4.0 at 4.8 eV, 5.4 at 6.0 eV and 1.2 at 8.7 eV.", "The remaining notes are on the crystal's structure and ground state.", "Its volume ends 6% smaller than in the measured structure from which it began. The calculation leaves out thermal and zero-point expansion."]}, "run_times": {"this_property": ["HSE06 single point with band energies (56 atoms, 12 k-points, bands at 7 k-points): 27 s on 32 vCPUs (Intel Xeon).", "r²SCAN+rVV10 single point with independent-particle optics (56 atoms, 30 k-points, 240 bands, k·p interpolation between the k-points): 30 s on 16 vCPUs (AMD EPYC).", "r²SCAN+rVV10 single point with independent-particle optics (56 atoms, 30 k-points, 1 k-point for the optics, 88 empty bands): 28 s on 16 vCPUs (AMD EPYC).", "Together these used 30 vCPU-minutes."]}}